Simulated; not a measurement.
{"formula": "BaAuAl2Sn", "space_group": "I4mm", "property": "Mössbauer parameters", "of": {"nucleus": "119Sn"}, "method": {"name": "r²SCAN", "program": "our DFT code", "known_error": "In our tests its isomer shifts missed 27 measured ones by 0.12 mm/s on average, and its splittings were typically a quarter off, and too large for tin(II)."}, "notes": ["The parameters are for atoms at rest. Velocities are for the γ ray of 23.87 keV. The splitting has the sign of eQVzz, for the excited level's tabulated quadrupole moment Q of −132 mb (Stone, IAEA, INDC(NDS)-0833, 2021).", "The isomer shift is against CaSnO₃ or SnO₂, from the density at the nucleus by a straight line that is fitted to the measured shifts of 27 sites. How well it ranks similar crystals hasn't been tested.", "Spin–orbit coupling is left out, which can move the gradients at and beside Au and Sn. In our tests it moved some heavy elements' by next to nothing, and Bi's in Bi₂Se₃ by over half."], "values": {"sites": {"Sn": {"isomer_shift_mm_per_s": 1.99, "quadrupole_splitting_mm_per_s": null}}}, "structure": {"cell": {"a": 4.587, "c": 11.646}, "sites": [["Ba", "2a", 0, 0, 0], ["Au", "2a", 0, 0, 0.3578], ["Al", "4b", 0, 0.5, 0.2568], ["Sn", "2a", 0, 0, 0.607]], "relaxed_in": "r²SCAN", "starting_structure": "a calculated one from the Open Quantum Materials Database"}, "ground_state": {"method": "r²SCAN", "program": "our DFT code", "energy_above_hull_meV_per_atom": 34, "magnetic_order": "none"}, "repeats": [{"of": "a Mössbauer calculation", "report": ["Where the record gives no value, any figure that this repeat has for it isn't a value either.", "Mössbauer parameters of ¹¹⁹Sn, by VASP in r²SCAN, for the crystal at rest and without moments. Every atom is held where it was in our DFT code's calculation of the quadrupole splitting.", "Sn: quadrupole splitting −0.04 mm/s, from Vzz = +0.47 along c (towards a neighbouring Au) and η = 0 (a coarser mesh of k-points changes it by 0.03 mm/s).", "Vzz is in 10²¹ V/m², and the splitting is for Q = −132 mb.", "Spin–orbit coupling is left out, which can move the gradients at and beside Au and Sn.", "By ABINIT in r²SCAN, with every atom held where it was in our DFT code's calculation, the isomer shift of ¹¹⁹Sn is +2.00 mm/s at Sn. ABINIT freezes the core electrons, so it has a straight-line calibration of its own, which misses 27 measured sites by 0.12 mm/s on average.", "ABINIT's shift is for our DFT code's structure, and comes from a line of its own, fitted to nearly the same measured crystals. The number of sites follows from the structure, which the repeat holds, so it isn't checked."]}], "notes_on_the_results": {"notes": ["At Sn the calculation gives a quadrupole splitting of −0.01 mm/s, from Vzz = +0.118 along c (towards a neighbouring Au) and η = 0 (a coarser mesh of k-points changes it by 0.03 mm/s), with Vzz in 10²¹ V/m². The mesh changes the quadrupole splitting by more than its size, so it isn't given as a value.", "By Löwdin's projections, Sn's valence shell holds 1.31 s and 2.89 p electrons, of which the p orbital along the axis of Vzz holds 1.02 electrons, and the two across it 0.93 each on average. These counts move charge from anions to cations, so they compare only between sites with like neighbours, and to about 0.03 electron. In our tests an imbalance of under 0.2 electron followed the gradient poorly. In a few test crystals an s electron was worth about +3.6 mm/s of shift, and a p electron −0.4."]}, "run_times": {"this_property": ["Our DFT code, r²SCAN single point with electric field gradients (5 atoms, 3,888 k-points): 13 s on 16 vCPUs (AMD EPYC).", "Our DFT code, r²SCAN single point with electric field gradients (5 atoms, 1,600 k-points): 12 s on 4 vCPUs (AMD EPYC).", "Our DFT code, r²SCAN single point (5 atoms, 864 k-points): 12 s on 4 vCPUs (AMD EPYC).", "Together these used 5.1 vCPU-minutes."]}}